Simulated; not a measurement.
{"formula": "CsCdMnCl6", "space_group": "C2", "property": "magnetic ground state among collinear orders", "method": {"name": "r²SCAN+U+rVV10 (U = 1.7 eV on Mn)", "program": "dft", "known_error": "On oxides and halides with a U in our tests, it told rightly whether a magnet has a net moment or is an antiferromagnet in 158 of 184, missed measured ordered moments by 0.3 μB on average, and gave an order to 10 of 11 that really have none. Its competing phases and elements may have used any of our builds. Put on one zero, their energies agreed within 0.13 meV per atom in nine of ten, but about one magnetic run in fifty ended in another state."}, "notes": ["The moments are spins alone, and a site's is that within a sphere whose radius is about 0.4 of its atom's shortest bond.", "A label such as Cl1 counts that element's sites, in the structure's order.", "In our tests on five chlorides and bromides, the gap in r²SCAN with a U was up to 1.5 eV too narrow."], "caution": "Some of these results are doubtful; see the notes after them.", "structure": {"cell": {"a": 6.79, "b": 10.807, "c": 7.725, "beta": 93.79}, "sites": [["Cs", "2a", 0, 0, 0], ["Cd", "2b", 0, 0.6736, 0.5], ["Mn", "2b", 0, 0.3197, 0.5], ["Cl", "4c", 0.1398, 0.4735, 0.6746], ["Cl", "4c", 0.1709, 0.1732, 0.6709], ["Cl", "4c", 0.2098, 0.8061, 0.7089]], "relaxed_in": "r²SCAN+U+rVV10 (U = 1.7 eV on Mn)", "starting_structure": "a calculated one from the Alexandria database"}, "values": {"magnetic_order": "ferromagnetic", "kind_of_order_is_decided_in_this_method": false, "net_moment_μB_per_formula_unit": 4.0, "magnetisation_T": 0.16, "site_moments_μB": {"Mn": 3.78, "Cl1": -0.05, "Cl2": -0.04, "Cl3": 0.04}, "list_of_orders": [{"order": "parallel spins", "energy_meV_per_magnetic_atom": 0}, {"order": "spins opposed in none of the Mn–Mn pairs at 6.38 Å and all at 7.73 Å", "energy_meV_per_magnetic_atom": 0.1}, {"order": "spins opposed in half of the Mn–Mn pairs at 6.38 Å and all at 7.73 Å", "energy_meV_per_magnetic_atom": 0.1}, {"order": "spins opposed in half of the Mn–Mn pairs at 6.38 Å and none at 7.73 Å", "energy_meV_per_magnetic_atom": 0.2}, {"order": "spins opposed in all of the Mn–Mn pairs at 6.38 Å and all at 7.73 Å", "energy_meV_per_magnetic_atom": 0.3}]}, "ground_state": {"method": "r²SCAN+U+rVV10", "program": "dft", "energy_above_hull_meV_per_atom": 59}, "notes_on_the_results": {"notes": ["By their coarse meshes of k-points, the list's energies can be several meV off.", "The lowest orders that were compared lie within 1 meV per magnetic atom of each other, so in this method the crystal would order only below about 10 K, if at all, unless other pairs of spins couple more strongly.", "The magnetic order is undecided, since the lowest states are too close to rank with confidence. One of them has opposed spins and no net moment, and the values are for another.", "This is the lowest state found from six collinear starts. The list's distances and energies, per Mn, are from rougher runs with fewer k-points, on the structure relaxed from parallel spins. With the full k-points, and relaxed only where that promised a gain, the best other state lies 0.1 meV per Mn higher. In the rougher runs, an opposed order at +0.2 meV per Mn has a gap in r²SCAN+U+rVV10 that is 0.09 eV wider than parallel spins'. The list leaves out further states, from +0.4 up.", "The electrons with a U may settle in several states, and this is the lowest that a search found in this cell."]}}